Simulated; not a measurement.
{"formula": "Pu7PBr12", "space_group": "R-3", "property": "orbital make-up of the electronic states", "method": {"name": "r²SCAN+U (U = 1 eV on Pu), with Löwdin's projections of the states", "program": "dft", "known_error": "We haven't tested it with a U on an f shell, and without a U another choice of orbitals often changes a share by 10 to 60% of itself, and typically moves a centre by 0.1 eV, or by 0.3 for an early metal's d and 0.7 for a metal's p."}, "notes": ["The DFT code projects the states on free atoms' orbitals, made orthogonal by Löwdin's method, and our own script averages over energy, so counts and shares are approximate.", "A shell's centre is the mean energy of the middle 80% of its filled states, over all its element's atoms, and its marks are the means around their 10% and 90% points. Its count includes its share of the bonds, so a formally empty shell has one too.", "Energies are from the Fermi level, and states are counted down to −12 eV, or −17 for Pu 6d, P 3p and Br 4p. A shell may have gaps between its marks, so its centre is a mean and needn't be a level. Weight in a distant band can pull a mark far out, and the centre too.", "The U lowers the filled states of the shell that it acts on and raises the empty ones, so these figures depend on its size.", "In reality the 5f states of Pu are much changed by spin–orbit coupling and by correlation, which are left out, so their figures are only a rough guide.", "Densities of states are of both spins, and are converged to about 5%, except beside narrow peaks and in dips. Those at the Fermi level are averaged over about 0.1 eV, so beside a steep edge they take in its tail.", "The rest of the states lies in shells that aren't named, such as most elements' outer s, or in no orbital, as between the atoms. Most metals' empty p shells aren't projected on, so their neighbours' counts and shares take in part of that weight.", "The d shell of Pu is wide enough to take in part of the neighbours' states, so its weight in the filled states and at the Fermi level can be too high.", "These states are calculated without spin–orbit coupling, which would split Br 4p.", "The remaining notes are on the crystal's structure and ground state.", "The ground state's moments on plutonium are the spins alone, without the orbital moments that spin–orbit coupling brings. The real moments on plutonium, and their order, may be quite different, and in many such metals they vanish.", "r²SCAN+U can choose the wrong magnetic order, or give one to a crystal that really has none."], "caution": "The crystal's structure or ground state is in some doubt; see the notes after the results.", "structure": {"cell": {"a": 15.052, "c": 10.664}, "sites": [["Pu", "3a", 0, 0, 0], ["Pu", "18f", 0.0469, 0.1733, 0.3477], ["P", "3b", 0, 0, 0.5], ["Br", "18f", 0.0207, 0.5873, 0.1621], ["Br", "18f", 0.0477, 0.1768, 0.8282]], "relaxed_in": "r²SCAN+U (U = 1 eV on Pu)", "starting_structure": "a calculated one from the Alexandria database"}, "values": {"filled_shells": {"Pu 6d": {"electrons_per_atom": 1.6, "centre_eV": null, "lower_mark_eV": null, "upper_mark_eV": -0.6}, "Pu 5f": {"electrons_per_atom": 5.6, "centre_eV": -1.18, "lower_mark_eV": -2.1, "upper_mark_eV": -0.3}, "P 3p": {"electrons_per_atom": 3.6, "centre_eV": -3.03, "lower_mark_eV": -3.8, "upper_mark_eV": -2.7}, "Br 4p": {"electrons_per_atom": 5.2, "centre_eV": -4.91, "lower_mark_eV": -5.8, "upper_mark_eV": -4.2}}, "states_at_the_fermi_level_per_eV_per_atom": 0.8, "mean_states_per_eV_per_atom_in_ranges_from_the_fermi_level": {"−1.5 to 0 eV": 0.96, "−0.3 to 0 eV": 0.85, "0 to 0.3 eV": 0.29, "0 to 1.5 eV": 0.52}, "shares_at_the_fermi_level_percent": {"Pu 5f": 84, "Pu 6d": 13, "Br 4p": 2, "the rest": 1}, "states_at_the_fermi_level_per_eV_per_atom_of_its_element": {"Pu 6d": 0.3, "Pu 5f": 1.92, "P 3p": 0.028, "Br 4p": 0.023}}, "ground_state": {"method": "r²SCAN+U", "program": "dft", "energy_above_hull_meV_per_atom": 0, "magnetic_order": "ferromagnetic"}, "notes_on_the_results": {"notes": ["Part of Pu 6d lies far down, among the s bands, which pull its lower mark down to −12.6 eV, and can pull its centre too, which comes out at −4.70 eV, so neither is given as a value.", "Within 1.5 eV of the Fermi level the density of states, per eV and atom and averaged over about 0.1 eV, is highest (2.07) at −0.90 eV. It stays above half of that from −1.33 to −0.78 eV. Within 1.5 eV of the Fermi level it is lowest (0.10) at −0.65 eV.", "The remaining notes are on the crystal's structure and ground state.", "An order of the f orbitals strains the crystal by up to 0.2% and shifts atoms by up to 0.01 Å, which is averaged out in the structure that is given.", "The electrons with a U may settle in several states, and this is the lowest that a search found in this cell.", "The crystal comes out as a metal with its U, which suits insulators: a U favours moments, and an order of charges or orbitals that would open a gap can be missed."]}, "run_times": {"this_property": ["r²SCAN+U single point with density of states (20 atoms, 5×5×5 k-mesh, 8×8×8 k-mesh for the density of states, spin-polarised): 13 min on 16 vCPUs (AMD EPYC)."]}}